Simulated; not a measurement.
{"material": "amorphous Sn₅₁In₂₃Hf₁₇Zn₉ oxide", "nominal_atomic_percent": {"Hf": 6.08, "In": 8.23, "O": 64.22, "Sn": 18.25, "Zn": 3.22}, "how_its_cells_were_made": "The learned potential PET-MAD-S 1.6 cooled 6 melts of about 98 atoms (starting temperature 3600 to 4000 K) at 78 to 250 K/ps, with its pressure corrected to DFT's, to 45% of their starting temperature, and then to 300 K in a few ps. VASP, in r²SCAN+rVV10 without spin, then relaxed each glass's atoms and volume at 0 K. Springs kept the hot anions from pairing. So fast a quench leaves more disorder than a real glass has, and the composition may really crystallise or unmix.", "cell": "Number 4 of 6. One cell's values scatter about the glass's.", "atoms_in_the_cell": {"Hf": 6, "In": 8, "O": 64, "Sn": 18, "Zn": 4}, "structure": {"method": "A learned potential's quench, last relaxed in r²SCAN+rVV10 by our DFT code.", "cubic_cell_side_angstrom": 10.788, "positions_angstrom": {"Hf": [[3.16, 9.73, 6.26], [8.85, 1.01, 4.88], [8.96, 1.31, 8.74], [3.23, 4.78, 4.27], [7.6, 3.91, 6.79], [1.42, 1.38, 8.03]], "In": [[10.42, 8.44, 10.65], [10.13, 4.37, 8.91], [8.13, 5.55, 0.72], [4.4, 0.47, 1.09], [5.85, 9.85, 8.31], [2.74, 2.87, 10.59], [4.9, 2.02, 6.47], [6.24, 6.1, 4.19]], "O": [[6.96, 8.03, 3.95], [2.06, 0.78, 10.14], [6.47, 3.05, 5.32], [9.82, 10.77, 0.48], [8.79, 10.44, 3.05], [3.03, 2.67, 8.52], [4.49, 9.22, 1.92], [9.87, 7.98, 3.75], [1.28, 8.7, 6.06], [9.94, 10.2, 5.55], [0.89, 2.64, 0.84], [8.22, 3.35, 8.76], [3.72, 5.79, 8.39], [4.35, 1.31, 4.39], [1.06, 3.1, 6.96], [0.52, 0.43, 3.23], [9.83, 4.78, 1.82], [10.54, 0.11, 8.09], [1.39, 9.46, 0.68], [1.08, 8.2, 9.01], [6.12, 0.91, 2.02], [3.65, 3.52, 5.89], [8.59, 1.77, 6.77], [7.23, 9.46, 1.03], [4.01, 8.47, 7.75], [2.11, 0.81, 6.03], [6.46, 4.37, 0.01], [6.68, 8.37, 6.88], [1.87, 5.36, 5.79], [9.5, 7.47, 6.91], [5.86, 3.2, 7.88], [6.83, 5.79, 7.66], [8.03, 2.16, 3.02], [4.67, 3.69, 3.01], [6.92, 0.44, 4.84], [4.85, 0.03, 6.79], [4.29, 6.33, 3.04], [8.07, 1.95, 10.76], [1.86, 5.24, 2.79], [1.38, 4.89, 9.06], [9.81, 2.81, 4.58], [9.23, 7.42, 1.34], [2.73, 1.14, 2.01], [4.7, 5.88, 5.58], [3.55, 7.76, 10.55], [2.58, 9.94, 4.17], [4.47, 8.55, 5.05], [7.86, 5.27, 5.15], [9.02, 6.06, 9.65], [7.03, 4.95, 2.58], [9.13, 8.89, 9.02], [1.71, 3.13, 4.06], [1.55, 7.9, 3.17], [2.38, 10.33, 8.05], [6.95, 0.71, 8.89], [6.35, 8.0, 9.35], [4.62, 10.05, 10.15], [10.37, 5.49, 4.21], [10.67, 2.35, 9.14], [0.83, 6.69, 0.52], [3.45, 4.82, 0.38], [6.18, 6.73, 1.09], [4.74, 2.23, 10.78], [9.61, 4.62, 6.9]], "Sn": [[8.08, 0.68, 1.46], [5.54, 8.41, 0.35], [2.6, 9.45, 9.79], [2.38, 1.24, 4.04], [8.03, 7.31, 8.32], [0.23, 4.08, 5.48], [2.4, 6.23, 10.11], [0.87, 0.61, 1.09], [0.5, 9.39, 4.25], [5.18, 4.96, 1.47], [6.04, 2.07, 3.63], [8.24, 8.6, 2.61], [2.66, 4.35, 7.43], [0.24, 6.43, 2.48], [10.64, 9.02, 7.46], [3.53, 8.25, 3.31], [6.41, 2.66, 9.73], [5.1, 6.87, 7.29]], "Zn": [[6.26, 9.47, 5.2], [8.68, 4.08, 3.43], [0.75, 3.66, 2.37], [9.23, 6.65, 5.25]]}}, "density": {"method": "The volume that VASP's r²SCAN+rVV10 gave after the learned potential's quench.", "known_error": "It was 4% from the measured density (root mean square) in 45 oxide glasses and dense films.", "g_per_cm3": 7.16}, "thermal_conductivity": {"method": "Calculated by the harmonic theory of Allen and Feldman, in r²SCAN+rVV10 without spin, by our plane-wave PAW DFT code. That relaxed the cell's atoms again at its volume, to 0.003 eV/Å, and found its force constants by perturbation theory, at 500 eV and Γ. They were interpolated to 4×4×4 wavevectors, with the long-ranged forces of the Born charges. A mode's diffusivity sums its couplings to the others by the heat flux, and we gave that sum's delta function a Gaussian's standard deviation of 1.1 meV, which is four spacings of the lower half of the modes. The modes have Bose–Einstein statistics, and the structure is frozen at every temperature. Anharmonicity, the long free paths of sound waves, any electrons' heat and a film's interfaces are left out.", "known_error": "It usually reads low, and it failed its check on films. For about 55 bulk oxide glasses at room temperature, it gave a median 0.8 of the measured value, and 0.65 to 1.1 for eight in ten. About a quarter of those were measured as diffusivities, which we multiplied by our own heat capacities. For 19 oxide and nitride films the median was 0.8 too, but that range was 0.5 to 1.6, and it predicted the changes between one laboratory's films no better than assuming none. In–Zn and In–Ga–Zn oxides read 0.45 to 0.75, and no oxide of Hf or Zr could be checked. Other temperatures are nearly unchecked, and the cold values can be much lower still, as Si₃N₄'s was at 100 K.", "at_300_k_w_per_m_k": 0.83, "along_x_y_and_z_at_300_k_w_per_m_k": [0.843, 0.823, 0.824], "by_temperature_w_per_m_k": {"100 K": 0.435, "150 K": 0.59, "200 K": 0.7, "250 K": 0.777, "300 K": 0.83, "400 K": 0.896, "500 K": 0.932, "600 K": 0.953}}, "dielectric_response": {"method": "Perturbation theory in r²SCAN+rVV10 by our DFT code, on a shifted 2×2×2 mesh, with the ions' part from the harmonic modes at Γ. One soft mode can dominate that part in a cell.", "known_error": "These weren't themselves checked against measurements. In 356 oxide cells both constants were a median 2% above those of a method in VASP, whose static constant erred by about 25% against measured oxides. That one was 1.6 to 1.8 times too high for five of nine films with much La or Zr, and only 0.4 to 0.6 of the four highest measured constants, those of Nb₂O₅, SrTa₂O₆, LaLuO₃ and a bismuth borate.", "electronic_dielectric_constant": 4.33, "static_dielectric_constant": 15.6, "mean_born_charges_e": {"Hf": 4.9, "In": 3.33, "O": -2.18, "Sn": 4.14, "Zn": 2.24}}, "notes_on_the_results": {"remarks": ["2 of the 6 melts showed Bragg peaks at first, and ended amorphous only when cooled again, faster."]}, "run_times": ["r²SCAN+rVV10 relaxation, perturbation theory with a field and Allen–Feldman sums in our DFT code (100 atoms): 678 s on 16 vCPUs (AMD EPYC)."]}